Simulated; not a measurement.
{"formula": "NiPtO2", "space_group": "R-3m", "property": "band gap", "method": {"name": "HSE06, without phonons or spin–orbit coupling", "program": "dft", "known_error": "In our tests HSE06 left no gap in two magnets that are measured to have one of about 1 eV or more."}, "notes": ["The calculation keeps the crystal's symmetry, so it could miss a gap that needs orbitals or charges to order, or atoms to pair.", "Spin–orbit coupling, which is left out, can open a gap in a partly filled 4d or 5d shell.", "The remaining notes are on the crystal's structure and ground state.", "r²SCAN+U can choose the wrong magnetic order, or give one to a crystal that really has none."], "caution": "The crystal's structure or ground state is in some doubt; see the notes after the results.", "values": {"band_gap_eV": 0.0, "sizes_of_the_largest_moments_within_atomic_spheres_μB": {"Ni": 1.41, "Pt": 0.14}}, "structure": {"cell": {"a": 2.886, "c": 18.018}, "sites": [["Ni", "3a", 0, 0, 0], ["Pt", "3b", 0, 0, 0.5], ["O", "6c", 0, 0, 0.3918]], "relaxed_in": "r²SCAN+U (U = 2.4 eV on Ni)", "starting_structure": "a calculated one from the Materials Project"}, "ground_state": {"method": "r²SCAN+U", "program": "dft", "energy_above_hull_meV_per_atom": 2, "band_gap_eV": 0.0, "band_gap_with_spin_orbit_eV": 0.0, "magnetic_order": "ferromagnetic"}, "notes_on_the_results": {"notes": ["Neither spin has a gap at the Fermi level in HSE06.", "The remaining notes are on the crystal's structure and ground state.", "The crystal comes out as a metal with its U, which suits insulators: a U favours moments, and an order of charges or orbitals that would open a gap can be missed."]}, "run_times": {"this_property": ["HSE06 single point with band energies, 2 runs (4 atoms, 432 k-points, bands at 7 k-points, spin-polarised): 25 to 26 s each on 16 vCPUs (AMD EPYC).", "PBEsol+U single point, 2 runs (4 atoms, 50 k-points, spin-polarised): 5 s each on 4 vCPUs (AMD EPYC).", "PBEsol+U search for the lowest filling of the orbitals (4 atoms, 50 k-points, spin-polarised, light settings): 4 s on 4 vCPUs (AMD EPYC).", "Together these used 15 vCPU-minutes."]}}